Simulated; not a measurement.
{"property": "adsorption energy", "adsorbate": "Zr(NEtMe)4", "adsorbate_name": "tetrakis(ethylmethylamido)zirconium", "adsorbate_formula": "C12H32N4Zr", "surface": "bare Al(111)", "series": ["Adsorption of compounds of Zr on bare Al(111), changing the ligands", "Adsorption of Zr(NEtMe)4 on the close-packed faces of bare metals, changing the metal"], "definition": "The energy of the slab with one adsorbate, less those of the relaxed clean slab and the free adsorbate, so that a negative one means binding. It has no zero-point, thermal or spin–orbit term.", "method": "Plane-wave PAW DFT, with a dipole correction and Gaussian smearing of 0.2 eV, extrapolated to none. r²SCAN+rVV10 relaxed the slabs at a cutoff of 570 eV with a shifted 2×2 mesh, and their energies are single points with a shifted 3×3 mesh. rev-vdW-DF2 and vdW-DF2 each relaxed the lowest structure and its references again, with no search of its own (so a looser form may be lower in it) and with the slab scaled to its own lattice, at 510 eV (570 for vdW-DF2). The free adsorbate is in a box, at Γ with 0.01 eV of smearing, relaxed from a conformer that the learned potential OrbMol chose. The DFT code's cutoffs are the middle of a smooth edge, and its single points have its search for lower electronic states. The slab's runs have no spin.", "slab": "The slab was cut from the bulk crystal, with 4 atomic layers. The lowest 2 are held at the bulk's places. Its pattern was then repeated in a wider cell. Its cell has 84 Al, and one adsorbate on one side, which is 0.69 per nm².", "search": "The learned potential PET-MAD with D3 and another learned potential proposed poses from 240 starts and 48 further moves. DFT took a few steps in 9 trials, and went on to relax 2. The search was for the whole molecule, and didn't look for its reactions, whose products may lie much lower. Starts were put in contact, so a barrier may lie between the gas and a structure here.", "known_errors": "Against 16 measured energies of NH₃ and small organic molecules on Cu, Ag, Au and Pt, r²SCAN+rVV10 failed our check. It missed them by 0.22 eV on average (31% of their mean), always binding too strongly, and changes between like cases by 0.22 eV (42%). The other methods' errors in the energies were 11% in rev-vdW-DF2, 34% in vdW-DF2 and 55% in RPBE (4 cases). None of those adsorbates had Zr. Against the RPA on its own structures, on Cu, Ru, Mo and TiN, r²SCAN+rVV10 bound molecules more strongly by 0.42 eV on average (44%, in 38 cases), and atoms and radicals by 0.45 eV (12%, in 17). rev-vdW-DF2 did so by 21% and 13%. In 70 random cases, two searches that were at least as thorough as this one differed by over 0.05 eV in five (by up to 1.2 eV, or about 50%), and in a sixth only one of them found a minimum with the molecule whole. So a lower structure is missed in a few per cent or more. In 25 cases, 1.3 to 2 times the area moved the energy by 0.02 eV on average (1%), and 0.19 at most. On ten metallic faces two more held layers moved CO's and O's energies by 0.06 eV on average (2%), and by 0.13 at most.", "adsorption_energy_eV": {"r²SCAN+rVV10": -1.71, "rev-vdW-DF2": -1.67, "vdW-DF2": -0.98}, "agreement": "The 3 functionals agree on the sign. They span 0.73 eV, or 43% of r²SCAN+rVV10's value.", "log10_of_the_desorption_rate_per_s": {"about": "Only an estimate, which takes the binding energy for the barrier. Its prefactor of 1e16 per second is assumed, and could be off by two or three powers of ten. Each 0.1 eV of error in the energy is about another, and r²SCAN+rVV10 mostly binds too strongly, so the true rate is probably higher, and may lie outside the range. A reaction may come first.", "150 °C": {"r²SCAN+rVV10": -4, "range_over_the_functionals": [-4, 4]}, "300 °C": {"r²SCAN+rVV10": 1, "range_over_the_functionals": [1, 7]}}, "in_r²SCAN+rVV10": {"geometry": {"about": "A bond here is a distance within 0.4 Å of the sum of two covalent radii, or 0.3 Å with H.", "binding": "2 of its N are each bonded to 1 Al of the surface; its Zr is bonded to 2 Al of the surface.", "bonds_to_the_surface": {"adsorbate N (which had bonds to 2 C and 1 Zr) to surface Al": {"ang": [1.99, 2.0], "bond_index_ICOBI": [0.57, 0.55]}, "adsorbate Zr (which had bonds to 4 N) to surface Al": {"ang": [3.19, 3.26], "bond_index_ICOBI": [0.18, 0.24]}}, "height_of_its_lowest_N_over_the_outermost_Al_ang": 2.54, "its_most_changed_bonds_free_and_adsorbed_ang": {"Zr–N": [[2.072, 2.409], [2.063, 2.388], [2.076, 2.041], [2.054, 2.054]], "C–N": [[1.45, 1.49], [1.449, 1.485], [1.449, 1.475], [1.45, 1.475]], "C–H": [[1.104, 1.092], [1.101, 1.092], [1.103, 1.096], [1.097, 1.091]]}, "largest_move_in_the_slab_but_for_H_ang": {"Al": 0.59}, "shortest_distance_to_its_periodic_images_ang": 4.49}, "parts_of_the_energy_eV": {"straining_the_slab": 0.59, "straining_the_adsorbate": 2.88, "between_its_periodic_images_without_the_slab": -0.02, "joining_the_two_in_those_shapes": -5.16}, "rVV10's_term_within_the_whole_eV": -0.96, "bader_charges_e": {"warning": "Some basins in these runs were ill defined or lay off the nuclei, so these charges are less sure than usual.", "net_on_the_adsorbate's_atoms": -0.6, "at_its_closest_bonds_before_and_after": {"adsorbate N (which had bonds to 2 C and 1 Zr)": [-1.26, -1.43], "adsorbate Zr (which had bonds to 4 N)": [2.37, 2.18], "surface Al": [0.02, 0.79]}}, "dipole_of_the_free_adsorbate_debye": 0.41, "work_function_clean_and_covered_eV": [4.13, 2.9], "other_relaxed_structures": [{"binding": "2 of its N are each bonded to 1 Al of the surface.", "closest_bonds": ["adsorbate N (which had bonds to 2 C and 1 Zr) to surface Al, 2.10 Å", "adsorbate N (which had bonds to 2 C and 1 Zr) to surface Al, 2.12 Å"], "energy_from_the_same_zero_eV": -1.49}], "structure": {"about": "In Å, from the slab's nearest atom, with z along the outward normal.", "cell_ang": [[12.924, 0.0, 0.0], [-6.462, 11.193, 0.0], [0.0, 0.0, 31.0]], "adsorbate": ["Zr 0.63 -2.35 2.32", "C 2.09 -5.79 3.96", "C 2.12 -5.32 2.51", "N 0.87 -4.70 1.98", "C -0.29 -5.47 2.47", "H 1.77 -5.01 4.65", "H 1.43 -6.64 4.09", "H 3.09 -6.10 4.24", "H 2.35 -6.21 1.90", "H 2.94 -4.62 2.34", "H -1.20 -5.13 1.98", "H -0.18 -6.54 2.25", "H -0.42 -5.35 3.55", "C -0.90 -3.47 6.08", "C -0.81 -2.26 5.15", "N -0.85 -2.60 3.73", "C -2.18 -2.98 3.30", "H -0.07 -4.16 5.91", "H -1.83 -4.02 5.92", "H -0.88 -3.15 7.12", "H -1.64 -1.57 5.37", "H 0.11 -1.71 5.36", "H -2.51 -3.94 3.73", "H -2.23 -3.09 2.21", "H -2.92 -2.21 3.57", "C 3.87 -3.10 4.83", "C 2.56 -2.37 4.56", "N 2.40 -1.86 3.20", "C 3.51 -1.01 2.83", "H 4.71 -2.40 4.85", "H 4.08 -3.84 4.06", "H 3.83 -3.61 5.79", "H 1.72 -3.05 4.77", "H 2.47 -1.54 5.28", "H 3.33 -0.53 1.86", "H 4.45 -1.57 2.72", "H 3.67 -0.22 3.58", "C 0.90 1.01 4.09", "C 0.80 0.99 2.57", "N -0.06 -0.07 1.98", "C -1.43 0.14 2.49", "H 1.62 1.77 4.39", "H 1.26 0.05 4.47", "H -0.05 1.24 4.56", "H 1.80 0.90 2.14", "H 0.42 1.97 2.24", "H -1.78 1.16 2.29", "H -1.49 -0.05 3.57", "H -2.12 -0.55 2.01"], "nearest_atoms_of_the_slab": ["Al 0.00 0.00 0.00", "Al 0.92 -4.71 -0.03", "Al 2.77 -6.88 -0.65", "Al -1.84 -5.28 -0.68", "Al -2.76 -0.49 -0.67", "Al 2.76 0.57 -0.67", "Al 0.92 2.68 -0.64", "Al 0.02 -7.40 -0.64", "Al 4.65 -1.56 -0.66", "Al -0.91 -2.63 -0.54", "Al -1.84 2.16 -0.63", "Al 3.69 -4.22 -0.63", "Al 1.88 -2.08 -0.60", "Al -3.70 -3.17 -0.62", "Al 5.54 1.12 -0.60"]}}, "as_the_other_functionals_relaxed_it": {"rev-vdW-DF2": {"lattice_longer_by_percent": 1.3, "bond_from_its_N_to_Al_ang": 1.99}, "vdW-DF2": {"lattice_longer_by_percent": 2.6, "bond_from_its_N_to_Al_ang": 2.01}}, "orbital_levels_from_the_vacuum_eV": {"about": "An empty level within 1.2 eV of the vacuum is left out.", "r²SCAN+rVV10": {"free_adsorbate": {"highest_filled": -4.65}}}, "runs_below": "They are those on the slab with its adsorbate, and any that ran out of memory. The references' had like inputs, and are left out with their warnings. The first steps were stopped after six on purpose, which the DFT code can call a failure.", "run_times": ["relaxations with a learned potential, and not DFT (133 atoms): 37 s on one shared H100.", "search for poses with the learned potential PET-MAD-S 1.6.0 and D3 (133 atoms): 2,367 s on 16 vCPUs (AMD EPYC).", "r²SCAN+rVV10 first steps from several poses in the DFT code, 3 runs (133 atoms): 180 to 642 s each on 8 vCPUs (AMD EPYC).", "r²SCAN+rVV10 relaxation, 2 runs (133 atoms): 341 to 769 s each on 8 vCPUs (AMD EPYC, Intel Xeon).", "run in the DFT code that needed more memory: 263 s on 8 vCPUs (AMD EPYC).", "r²SCAN+rVV10 single point (133 atoms): 236 s on 16 vCPUs (AMD EPYC).", "r²SCAN+rVV10 single point (133 atoms): 206 s on 8 vCPUs (AMD EPYC).", "rev-vdW-DF2 relaxation (133 atoms): 848 s on 8 vCPUs (Intel Xeon).", "rev-vdW-DF2 single point (133 atoms): 286 s on 8 vCPUs (Intel Xeon).", "vdW-DF2 relaxation (133 atoms): 367 s on 8 vCPUs (Intel Xeon).", "vdW-DF2 single point (133 atoms): 148 s on 8 vCPUs (Intel Xeon)."]}